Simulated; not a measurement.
{"formula": "FePt", "space_group": "P4/mmm", "property": "sound speeds, the Debye temperature, and rough estimates of the thermal conductivity", "method": {"name": "Christoffel's equation for sound, starting from the crystal as relaxed in optB86b-vdW", "program": "VASP 6.6.1", "run_in": "optB86b-vdW", "by_quantity": ["Debye temperature, longitudinal speed of sound, transverse speed of sound: optB86b-vdW, from the elastic constants"], "in_general": "The elastic constants, from strained cells in the ground state's own method, give the speeds and the Debye temperature. Cahill's model gives the conductivity of a glass, and Slack's formula a rough one for the crystal, with no scattering calculated and the anharmonicity guessed from Poisson's ratio. In our test on 51 measured crystals, with r²SCAN's elastic constants, Slack's was typically off by a factor of 2.6, either way. The ground state's own program gives the stresses. Our own scripts fit the elastic constants to them, and apply the published formulas."}, "structure": {"cell": {"a": 2.736, "c": 3.648}, "sites": [["Fe", "1a", 0, 0, 0], ["Pt", "1d", 0.5, 0.5, 0.5]], "relaxed_in": "optB86b-vdW", "starting_structure": "a measured one from the Crystallography Open Database"}, "values": {"longitudinal_sound_speed_of_a_polycrystal_in_km/s": 4.83, "shear_sound_speed_of_a_polycrystal_in_km/s": 2.62, "Debye_mean_of_the_sound_speeds_in_km/s": 2.91, "highest_sound_speed_in_any_direction_in_km/s": 5.1, "lowest_sound_speed_in_any_direction_in_km/s": 2.1, "acoustic_impedance_of_a_polycrystal_in_MRayl": 73.6, "Debye_temperature_from_the_elastic_constants_in_K": 362, "least_lattice_thermal_conductivity_at_300_K_by_Cahill's_model_in_W/(m_K)": 0.89, "lattice_thermal_conductivity_at_300_K_by_Slack's_formula_in_W/(m_K)": null}, "notes_on_the_results": {"notes": ["Sound, from the elastic constants by VASP's optB86b-vdW: in a polycrystal 4.83 km/s lengthwise and 2.62 in shear, from a bulk modulus of 215 GPa, a shear modulus of 105 GPa and a density of 15.26 g/cm³. Its acoustic impedance is 73.6 MRayl.", "The three waves' speeds in km/s are 5.03, 2.93 and 2.10 along a; 4.56, 2.93 and 2.93 along c. Over all directions they range from 2.10 to 5.10.", "Debye temperature: 362 K, from a mean speed of 2.91 km/s, which is over the single crystal's directions and weights the slowest waves most.", "Cahill's model gives 0.89 W/(m K) at 300 K for the conductivity that its lattice would have as a glass, which is roughly the least that it could have.", "In optB86b-vdW it is a metal, whose electrons carry and scatter heat, so Slack's estimate is left out."]}, "run_times": {"this_calculation": ["The learned potential PET-OMat, finite-difference Hessian to precondition DFT's relaxation, 5 runs (4 atoms): 1 s each on 4 vCPUs (AMD EPYC), summing to 5 s.", "VASP, optB86b-vdW relaxation in a fixed cell for the elastic constants, 5 runs (4 atoms, 7,290 k-points, spin-polarised, 1 step): 5.8 to 57 min each on 16 vCPUs, summing to 2.5 h.", "Together these used 40 vCPU-hours."]}}